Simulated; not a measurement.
{"formula": "BaSrIr", "space_group": "P2_1/m", "property": "relaxed structure and formation energy", "method": {"name": "r²SCAN+rVV10", "program": "dft", "known_error": "On layered crystals in our tests, it missed measured formation enthalpies by 0.08 eV per atom and volumes by 1.9% on average. Its competing phases and elements may have used any of our builds. Put on one zero, their energies agreed within 0.13 meV per atom in nine of ten, but about one magnetic run in fifty ended in another state."}, "notes": ["A learned potential took the relaxation's first steps, and DFT finished it. No distortion of lower symmetry was looked for, except any that an order of spins or orbitals brings, so the crystal may be unstable against one.", "In our tests the cohesive energies of 22 transition metals missed by 0.4 eV per atom on average, and a compound carries its elements' errors in proportion.", "The states at the Fermi level are averaged over about 0.1 eV.", "The formation energy is relative to bcc Ba, fcc Sr (ferromagnetic in r²SCAN+rVV10, unlike the real metal; the moments lower that metal by about 8 meV per Sr atom) and fcc Ir.", "Our list of phases has no other structure of this formula, so none was compared."], "values": {"formation_energy_eV_per_atom": -0.195, "energy_above_hull_meV_per_atom": 36, "cohesive_energy_eV_per_atom": 4.12, "band_gap_eV": 0.0, "states_at_fermi_level_per_eV_per_atom": 0.65, "unenhanced_sommerfeld_coefficient_mJ_per_K2_per_mol_of_atoms": 1.52, "density_g_per_cm3": 5.8, "volume_Å3_per_atom": 39.79, "magnetic_order": "antiferromagnetic", "kind_of_order_is_decided_in_this_method": true, "net_moment_μB_per_formula_unit": 0.0, "dimensions_of_bonding": 2, "is_polar": false, "nearest_neighbours_Å": {"Ir–Ir": 2.43, "Sr–Ir": 3.03, "Ba–Ir": 3.09}, "neighbours": {"Ba": "3 Ir (1 at 3.09 and 2 at 3.55 Å) and 2 Sr at 3.98 Å", "Sr": "4 Ir (1 at 3.03, 1 at 3.37 and 2 at 3.39 Å), 2 Sr at 3.68 Å and 2 Ba at 3.98 Å", "Ir": "2 Ir at 2.43 Å (142° apart), 4 Sr (1 at 3.03, 1 at 3.37 and 2 at 3.39 Å) and 3 Ba (1 at 3.09 and 2 at 3.55 Å)"}, "lowest_mixture_of_other_formulas": [{"formula": "SrIr", "space_group": "P6_3/mmc", "share_of_atoms": 0.533, "formation_energy_eV_per_atom": -0.297, "structure_is_by_analogy": true}, {"formula": "Ba6Ir", "space_group": "Pnma", "share_of_atoms": 0.389, "formation_energy_eV_per_atom": -0.159, "structure_is_from": "Alexandria"}, {"formula": "Sr6Ir", "space_group": "Pnma", "share_of_atoms": 0.078, "formation_energy_eV_per_atom": -0.128, "structure_is_from": "Alexandria"}], "energy_above_that_mixture_meV_per_atom": 36}, "structure": {"cell": {"a": 5.928, "b": 4.592, "c": 9.019, "beta": 103.5}, "sites": [["Ba", "2e", 0.1953, 0.25, 0.3235], ["Sr", "2e", 0.3517, 0.25, 0.8487], ["Ir", "2e", 0.9312, 0.25, 0.9852]], "relaxed_in": "r²SCAN+rVV10", "before_relaxation": {"source": "a calculated one from the Alexandria database", "space_group": "P2_1/m", "cell": {"a": 6.034, "b": 4.609, "c": 9.029, "beta": 102.61}, "sites": [["Ba", "2e", 0.1957, 0.25, 0.325], ["Sr", "2e", 0.3489, 0.25, 0.8491], ["Ir", "2e", 0.9288, 0.25, 0.9827]]}}, "notes_on_the_results": {"notes": ["The hull is built from a list of measured and predicted phases of these elements, in the same method. Most of those were relaxed by a learned potential and then loosely by DFT, which in a few left the potential's cell as it was. Unlike the crystal, the competing phases and elements weren't searched for opposed orders of spins that no one atom holds, which could lower some of them.", "The strongest bonds, judged by their lengths, form layers, and the shortest contact between those is Ba–Sr at 4.61 Å.", "The relaxed crystal is itself among the listed phases, one from Alexandria.", "Each spin is spread over several atoms or lies between them. The spin density's absolute value adds up to 0.59 μB per formula unit, and the moments within atomic spheres, without their signs, to 0.04. The state that counts as parallel spins has a net moment of 0.33 μB per formula unit, though part of that state's own spin density is opposed, so that its absolute value adds up to 0.63. DFT often gives a metal weak moments that the real one lacks, so this one's may not be real.", "Its bands and formation energy have no values with spin–orbit coupling, since the run with it ended with other moments than the run without, which may or may not be the coupling's doing. Those runs have no gap, with the coupling or without it.", "In a separate calculation of its elastic constants at 0 K, a strain lowered the structure's energy, so it came out mechanically unstable. These values are for it undistorted. That separate calculation had parallel spins, on the nearly identical structure to which they relax."]}, "run_times": {"relaxation_and_ground_state": ["The learned potential PET-MAD, first guess at the structure, which DFT may not use (6 atoms): 10 s on 4 vCPUs (Intel Xeon).", "r²SCAN+rVV10 single point, 2 runs (6 atoms): 13 s (144 k-points, light settings) and 21 s (36 k-points, spin-polarised) on 4 vCPUs (AMD EPYC).", "r²SCAN+rVV10 single point, 10 runs (spin-polarised, light settings): from 8 s (6 atoms, 144 k-points) to 26 s (12 atoms, 75 k-points) on 16 vCPUs (AMD EPYC), summing to 2.5 min.", "r²SCAN+rVV10 relaxation, 6 runs (6 atoms): from 11 s (168 k-points, 6 steps) to 58 s (392 k-points, spin-polarised, 5 steps) on 16 vCPUs (AMD EPYC), summing to 3.0 min.", "r²SCAN+rVV10 single point, 26 runs (spin-polarised): from 12 s (6 atoms, 60 k-points, light settings) to 3.2 min (12 atoms, 210 k-points) on 4 vCPUs (Intel Xeon), summing to 28 min.", "r²SCAN+rVV10 relaxation, 2 runs (12 atoms, spin-polarised): 86 s (210 k-points, 3 steps) and 1.9 min (84 k-points, 6 steps) on 16 vCPUs (Intel Xeon).", "r²SCAN+rVV10 single point with band energies (12 atoms, 210 k-points, bands at 160 k-points, spin-polarised): 3.8 min on 16 vCPUs (Intel Xeon).", "r²SCAN+rVV10 single point with density of states (12 atoms, 48 k-points, 384-point k-mesh for the density of states, spin-polarised): 4.4 min on 4 vCPUs (Intel Xeon).", "r²SCAN+rVV10+SOC single point with density of states (12 atoms, 48 k-points, 384-point k-mesh for the density of states): 29 min on 16 vCPUs (Intel Xeon).", "Together these used 13 vCPU-hours."]}}